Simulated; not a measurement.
{"formula": "ZnCoO3", "space_group": "P-1", "property": "band gap and magnetic moments under pressure", "method": {"name": "r²SCAN+U (U = 2.3 eV on Co), from cells of slightly less and more volume with the shape and atoms relaxed, at 0 K", "program": "dft", "known_error": "In our tests of r²SCAN on nine mostly stiff crystals without moments, the gap's dE/d ln V was on average 1.0 eV from the measured one and its dE/dP 7 meV per GPa, though a soft crystal's error per GPa can be many times that, and those tests say nothing of a magnet's slopes."}, "notes": ["The remaining notes are on the crystal's structure and ground state.", "In our tests on oxides, the gap in r²SCAN with a U missed measured ones by 0.5 eV on average, and was about as often too wide as too narrow.", "r²SCAN+U can choose the wrong magnetic order, or give one to a crystal that really has none.", "With a U, an order of the d orbitals can distort a crystal far more than it really does."], "structure": {"cell": {"a": 4.873, "b": 4.875, "c": 5.323, "alpha": 91.77, "beta": 116, "gamma": 118.99}, "sites": [["Zn", "2i", 0.2425, 0.3686, 0.1], ["Co", "2i", 0.185, 0.8363, 0.5186], ["O", "2i", 0.0152, 0.5598, 0.7341], ["O", "2i", 0.2704, 0.2148, 0.7295], ["O", "2i", 0.3455, 0.054, 0.2748]], "relaxed_in": "r²SCAN+U (U = 2.3 eV on Co)", "starting_structure": "a calculated one from the Materials Project"}, "values": {"gap_slope_with_pressure_meV_per_GPa": -11.4, "gap_slope_with_log_volume_eV": 2.14, "least_direct_gap_slope_with_log_volume_eV": 2.25, "log_moment_slope_with_log_volume": 1.0, "hydrostatic_bulk_modulus_GPa": 188}, "ground_state": {"method": "r²SCAN+U", "program": "dft", "energy_above_hull_meV_per_atom": 142, "band_gap_eV": 1.23, "magnetic_order": "antiferromagnetic"}, "notes_on_the_results": {"notes": ["With 2% less and more volume (steps of 0.02 in ln V), and the shape and atoms relaxed, in the same magnetic order, the pressure changes by +3.99 and −3.53 GPa, which is a bulk modulus of 188 GPa. Each 1% of volume changes a by 0.25%, b by 0.24% and c by 0.29%, and the angles too.", "The r²SCAN+U gap changes by −46 meV when squeezed and by +40 meV when stretched, so dE/d ln V is 2.14 eV and dE/dP is −11.4 meV per GPa.", "The least direct gap changes by −47 meV when squeezed and by +42 meV when stretched, so its dE/d ln V is 2.25 eV and its dE/dP is −12.0 meV per GPa.", "The integral of the spin density's size, which is 0.26 μB per atom, changes by −2.00% when squeezed and by +2.02% when stretched, so d ln m/d ln V is 1.00.", "The remaining notes are on the crystal's structure and ground state.", "The crystal's relaxation began in space group R-3 with 10 atoms in the primitive cell, and didn't keep that symmetry."]}, "run_times": {"this_property": ["r²SCAN+U relaxation in a fixed cell, 9 runs (10 atoms, 448 k-points, spin-polarised): from 48 s to 2.8 min (both of those: 6 steps) on 16 vCPUs, summing to 14 min.", "r²SCAN+U single point with band energies, 3 runs (10 atoms, 448 k-points, spin-polarised): from 18 s to 39 s (both of those: bands at 117 k-points) on 16 vCPUs, summing to 75 s.", "Together these used 4.0 vCPU-hours."]}}